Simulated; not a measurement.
{"formula": "HfAuAl", "space_group": "F-43m", "property": "large polarons", "method": {"name": "r²SCAN, by Fröhlich's model and Feynman's solution of it, from the band masses, the Born charges and the vibrations at Γ", "program": "dft", "known_error": "In our tests on six simple semiconductors and halides, the electrons' coupling lay within 20% of the value that follows from measurements in five (listed by Devreese, arXiv:cond-mat/0004497) and was half of it in CuCl (whose measured phonon we took from memory), and holes, edges of d or f bands and compounds of Pb, Bi or Po weren't tested."}, "notes": ["Spin–orbit coupling is left out. Where an edge is made of the levels of Hf or Au, other than s levels, it can change that carrier's mass severalfold, and the other values change with the mass.", "Masses are in electron masses, at the polar phonons' energy from each band edge, and α is the Fröhlich coupling. The model leaves out short-range forces, which can trap a carrier whatever its α.", "Here k is in the reciprocal vectors of the cell that is given.", "The remaining notes are on the crystal's structure and ground state.", "In an intermetallic compound, boride, carbide or silicide of a transition metal, the gap in r²SCAN can be too wide as well as too narrow."], "caution": "Some of these results are doubtful; see the notes after them.", "values": {"electron_frohlich_coupling": 0.141, "electron_polaron_binding_meV": 3.3, "electron_polaron_mass_m_e": 0.41, "hole_frohlich_coupling": null, "hole_polaron_binding_meV": null, "hole_polaron_mass_m_e": null, "mean_longitudinal_polar_phonon_meV": 23}, "structure": {"cell": {"a": 6.25}, "sites": [["Hf", "4a", 0, 0, 0], ["Au", "4c", 0.25, 0.25, 0.25], ["Al", "4b", 0.5, 0.5, 0.5]], "relaxed_in": "r²SCAN", "starting_structure": "a calculated one from the Alexandria database"}, "ground_state": {"method": "r²SCAN", "program": "dft", "energy_above_hull_meV_per_atom": 26, "magnetic_order": "none"}, "notes_on_the_results": {"notes": ["ε∞ is 17.68 and ε₀ is 20.9, and 1/ε∞ − 1/ε₀, as a mean over directions, is 0.00881. The longitudinal polar modes that screen most lie between 22 and 33 meV.", "Electrons, at X: the conductivity mass is 0.40, and α uses ⟨√m⟩² = 0.44. Summed over the polar modes, α is 0.14, and with a mean phonon of 23 meV the length √(ħ/2mω) is 19.2 Å. The polaron is bound by 3.3 meV, and its mass is 0.41. With the band's anisotropy, the coupling is taken to add to the polaron's mass as α = 0.16 would in a round band. By direction and band, the masses run from about 0.28 to 1.3 or more, so one mass stands for them only roughly.", "Holes, at a point near k = (0.18, 0.18, 0): the conductivity mass is 0.94, and α uses ⟨√m⟩² = 1.1. Summed over the polar modes, α is 0.23, and with a mean phonon of 23 meV the length √(ħ/2mω) is 12.0 Å. The polaron is bound by 5.3 meV, and its mass is 0.98. With the band's anisotropy, the coupling is taken to add to the polaron's mass as α = 0.27 would in a round band. By direction and band, the masses run from about 0.48 to 3.1 or more, so one mass stands for them only roughly. None of these numbers for the holes counts as a value, since in r²SCAN another valley at Γ, or a flat stretch of the band, lies within 0.05 eV of their edge, and the model leaves that out.", "With so narrow a calculated gap, ε∞ and a light band's mass can be far off, and the polarons' values with them.", "The remaining notes are on the crystal's structure and ground state.", "The crystal lies 26 meV per atom above another structure of this formula, one from our own calculations in space group P-62m."]}, "run_times": {"this_property": ["r²SCAN DFPT Γ-point phonons, permittivity and Born charges with their ground state (3 atoms, 7×7×7 k-mesh, 10×10×10 k-mesh for the density and further k-points of its own for the field's response): 32 s on 4 vCPUs (Intel Xeon).", "r²SCAN single point with band energies, 5 runs (3 atoms, 7×7×7 k-mesh): from 5 s (bands at 1 k-point) to 17 s (bands at 99 k-points) on 4 vCPUs (Intel Xeon), summing to 40 s.", "Together these used 4.8 vCPU-minutes."]}}